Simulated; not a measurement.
{"material": "amorphous SiO₂/largely crystalline HfO₂ with an oxide layer of 50% Dy and 50% Li", "family": "dipole layers between amorphous silica and largely crystalline hafnia", "design": {"dopant": "Li", "codopant": "Dy", "share": 50}, "added_cations_1e14_per_cm2": {"Dy": 3.63, "Li": 3.63}, "method": "Learned potentials made this structure. NEP89 quenched the two films, and PET-MAD relaxed them, and then, with every mass set to 25 u, melted the middle of the stack at 5000 K, held it at 3200 K for 4.5 ps, cooled it to 1400 K in 9 ps and then to 100 K, and relaxed it. r²SCAN in our DFT code at 500 eV (PAW, Γ point, dipole correction) then relaxed it for up to 12 steps, towards 0.12 eV/Å. Atoms tagged 0 stayed where the potentials put them, and those tagged 2 moved as one body. The undoped stacks' and crystalline oxides' values were calculated beforehand in our DFT code, with the same PAW files. A threshold shift is the vacuum step of a blank, which is the same stack with a layer of HfO₂, less this stack's. The learned potential is poor for open 4f shells, so it melted Y in place of Dy, and only the DFT relaxation tells the two apart. There Dy is trivalent, with its 4f electrons held in the core, so their levels are left out of the gap.", "check_against_measurements": "This method missed its check: for six elements, differences between mean shifts were 0.32 V off, where 0.25 was allowed and predicting no change gives 0.44. That supports a large change's direction, and not its size. The other quantities are unchecked. Measured with Dy alone, in other stacks: about −0.25 V from a 1 nm cap, of which an unknown share reached the interface (Van Elshocht et al., Journal of Vacuum Science and Technology B 27, 209, 2009). No measured shift was compared for Li.", "limits": "There is no silicon channel, gate metal or fixed charge, and the layer was put at the interface by hand. The potentials have no explicit long-range electrostatics. PET-MAD's energies favour large dipoles more than r²SCAN's do, so it probably exaggerates differences between layers. The slab's free faces can set its gap. The melt's height is fixed by an assumed volume for each oxide, which the added thickness mostly repeats.", "note": "This is one small glass. Its step scatters from glass to glass by 0.6 to 1.2 V, depending on the layer, so only the mean of many is a prediction. A state's shares are as our DFT code divides it among the atoms, and another division would give other shares.", "caution": "Some of these results are doubtful; see the notes after them.", "zero_of_the_shifts": "The blank only adds HfO₂ to HfO₂, which should shift nothing, yet its vacuum step lies 0.26 ± 0.05 V from that of the stack with no layer, for an unknown cause. So the zero of these shifts is unsure by about that much, and those from the blank were mostly more negative than the measured ones.", "threshold_shift_of_all_cells_V": {"mean": -0.614, "standard_error": 0.071, "cells": 128, "mean_from_the_stack_with_no_layer": -0.349}, "r2SCAN": {"vacuum_step_hafnia_less_silica_eV": -1.157, "slab_gap_eV": 3.541, "highest_filled_state_shares": {"O": 0.92, "Si": 0.02, "Hf": 0.0, "Dy": 0.0, "Li": 0.05}, "lowest_empty_state_shares": {"O": 0.4, "Si": 0.0, "Hf": 0.6, "Dy": 0.0, "Li": 0.0}, "threshold_shift_V": -0.402, "largest_force_left_eV_per_angstrom": 0.114, "dopants": {"Dy": {"effective_coordination_number": 5.62, "oxygen_bond_angstrom": 2.28, "share_of_its_oxygens_on_Si": 0.6, "share_of_its_oxygens_on_Hf": 0.6}, "Li": {"effective_coordination_number": 2.48, "oxygen_bond_angstrom": 1.931, "share_of_its_oxygens_on_Si": 0.89, "share_of_its_oxygens_on_Hf": 0.11}}, "Si_O_Si_bridges": 39, "oxygens_on_one_Si": 19, "O_O_bonds": 0}, "structure_from_the_learned_potentials": {"cell_angstrom": [10.5, 10.5, 28.0], "elements": "O O Si O O O O Si Si O O Si O O O Si O O Si Si Si O O Si O O O Si O O Si Si O O O O O Si Si O O O Si Si O O Si O O Si O O O O O O O O O Si O Si Si O O O O Si Si O O Si O Hf O Hf O Hf Hf O O Hf Hf O O O O Hf O O O O O O O Hf O Hf O Hf O Hf O O Hf O O Hf O O O Hf O Hf O O O O O Hf O O O Hf O O O O Hf Hf O Hf Hf Hf O O O Hf O O O O O Hf O Dy Li O O Li Dy O O O Dy Li Dy Li O O", "tags": "0111010001010011100100100000110011000100101011101110101000011010111101111122111211212222112221121111121221112222222211111211121212211212222112221111111111111111", "positions_angstrom": [[2.293, 9.936, 6.993], [7.812, 0.444, 9.919], [6.368, 8.366, 18.121], [2.518, 5.759, 10.509], [10.026, 10.475, 7.198], [5.401, 6.4, 12.927], [7.614, 9.796, 5.89], [3.198, 8.731, 6.399], [0.568, 2.601, 8.466], [2.506, 10.37, 11.097], [9.346, 1.275, 5.101], [4.064, 0.065, 11.607], [1.461, 1.271, 8.474], [9.196, 4.045, 5.233], [5.386, 3.814, 12.465], [6.241, 6.778, 9.535], [9.72, 7.906, 15.609], [6.15, 9.936, 8.045], [1.002, 10.329, 7.893], [6.142, 5.219, 12.046], [3.392, 6.002, 7.275], [3.493, 7.612, 7.552], [7.738, 5.123, 12.217], [0.441, 7.893, 5.599], [5.853, 1.203, 6.083], [0.282, 7.858, 7.24], [1.754, 5.787, 7.342], [6.083, 5.442, 6.541], [7.737, 7.308, 9.866], [5.12, 0.279, 10.362], [0.398, 6.431, 8.051], [9.341, 2.633, 6.022], [5.854, 5.432, 10.464], [3.719, 3.313, 10.426], [2.081, 8.043, 5.327], [0.166, 2.857, 6.924], [4.703, 9.292, 5.917], [2.91, 4.399, 9.567], [6.062, 10.117, 6.429], [10.09, 9.16, 5.017], [2.726, 3.645, 12.74], [6.029, 2.026, 8.544], [2.272, 4.003, 14.239], [9.2, 10.286, 5.793], [1.004, 9.308, 9.146], [1.447, 3.792, 9.135], [1.143, 9.586, 10.728], [9.614, 5.577, 7.455], [10.256, 10.454, 10.993], [4.04, 3.065, 12.003], [9.8, 2.203, 9.422], [6.267, 6.156, 7.984], [0.666, 3.919, 14.348], [4.55, 5.86, 6.074], [0.175, 5.694, 12.023], [10.116, 6.56, 5.087], [7.469, 5.895, 5.767], [5.995, 3.833, 6.544], [8.076, 2.392, 7.002], [6.255, 0.568, 9.269], [4.13, 1.506, 12.388], [9.087, 5.544, 5.878], [9.202, 1.206, 10.596], [3.85, 4.76, 8.245], [1.27, 8.072, 11.41], [5.143, 7.83, 9.991], [3.634, 8.214, 15.455], [1.085, 6.487, 10.984], [6.465, 2.39, 7.027], [8.952, 2.105, 11.874], [0.205, 6.539, 9.611], [7.79, 5.394, 15.682], [6.431, 4.665, 19.136], [8.281, 0.697, 18.589], [4.666, 0.484, 20.973], [8.158, 1.746, 22.552], [4.936, 7.613, 17.638], [1.268, 6.034, 18.838], [2.875, 3.579, 17.294], [6.404, 2.897, 22.981], [5.834, 1.529, 15.714], [7.837, 8.741, 15.56], [9.904, 4.331, 21.45], [9.847, 1.827, 19.12], [4.666, 5.734, 20.968], [9.911, 0.455, 22.926], [1.155, 0.489, 20.969], [4.66, 6.993, 22.549], [4.313, 2.417, 17.99], [6.317, 9.316, 16.698], [9.914, 8.146, 22.979], [8.162, 8.462, 21.166], [4.663, 8.46, 21.161], [6.335, 9.674, 19.192], [6.559, 4.355, 15.628], [4.659, 1.746, 22.552], [3.015, 3.118, 15.365], [4.696, 5.946, 18.878], [8.316, 2.406, 17.159], [6.264, 2.828, 16.974], [1.227, 9.781, 17.369], [1.156, 1.746, 22.551], [2.904, 10.144, 19.364], [1.155, 3.213, 21.159], [1.158, 6.997, 22.546], [4.008, 10.311, 17.104], [1.276, 7.276, 17.083], [9.986, 3.353, 17.772], [6.415, 0.456, 22.924], [4.658, 3.208, 21.157], [2.908, 5.704, 22.911], [9.911, 9.583, 21.453], [8.154, 5.739, 20.969], [2.907, 4.327, 21.447], [8.156, 3.212, 21.161], [1.15, 5.737, 20.966], [6.514, 1.626, 18.719], [2.855, 4.583, 19.26], [6.398, 7.156, 19.367], [10.097, 8.538, 17.546], [4.269, 5.091, 17.054], [2.908, 8.144, 22.977], [1.006, 4.739, 17.168], [4.719, 0.604, 18.775], [9.86, 4.554, 19.331], [6.409, 5.704, 22.925], [7.958, 7.851, 17.771], [6.408, 8.146, 22.983], [2.999, 8.561, 17.321], [6.414, 9.579, 21.455], [8.166, 0.488, 20.971], [1.072, 0.578, 18.881], [8.114, 6.069, 18.943], [6.407, 4.331, 21.452], [8.575, 5.167, 17.141], [9.906, 2.898, 22.979], [2.908, 0.454, 22.92], [8.16, 6.994, 22.553], [2.907, 2.895, 22.977], [7.018, 6.822, 15.494], [9.915, 9.813, 19.293], [1.161, 8.463, 21.155], [9.905, 5.705, 22.921], [2.912, 9.579, 21.452], [2.916, 7.19, 18.995], [0.517, 6.094, 15.278], [8.702, 6.268, 10.97], [10.015, 7.072, 18.999], [6.835, 9.326, 14.045], [8.161, 8.964, 9.363], [4.701, 6.322, 15.107], [2.61, 5.587, 14.558], [9.01, 5.2, 14.669], [8.838, 10.134, 16.936], [9.467, 3.99, 12.84], [4.122, 7.038, 11.239], [4.978, 10.161, 14.956], [5.984, 8.371, 12.527], [4.456, 9.492, 12.71], [1.338, 2.245, 17.75]]}, "structure_after_r2SCAN": {"cell_angstrom": [10.5, 10.5, 28.0], "elements": "O O Si O O O O Si Si O O Si O O O Si O O Si Si Si O O Si O O O Si O O Si Si O O O O O Si Si O O O Si Si O O Si O O Si O O O O O O O O O Si O Si Si O O O O Si Si O O Si O Hf O Hf O Hf Hf O O Hf Hf O O O O Hf O O O O O O O Hf O Hf O Hf O Hf O O Hf O O Hf O O O Hf O Hf O O O O O Hf O O O Hf O O O O Hf Hf O Hf Hf Hf O O O Hf O O O O O Hf O Dy Li O O Li Dy O O O Dy Li Dy Li O O", "tags": "0111010001010011100100100000110011000100101011101110101000011010111101111122111211212222112221121111121221112222222211111211121212211212222112221111111111111111", "positions_angstrom": [[2.293, 9.936, 6.993], [7.818, 0.416, 9.867], [6.375, 8.115, 17.784], [2.595, 5.742, 10.485], [10.026, 10.475, 7.198], [5.424, 6.18, 12.805], [7.614, 9.796, 5.89], [3.198, 8.731, 6.399], [0.568, 2.601, 8.466], [2.489, 10.417, 11.01], [9.346, 1.275, 5.101], [4.04, 0.026, 11.536], [1.461, 1.271, 8.474], [9.196, 4.045, 5.233], [5.626, 3.599, 12.237], [6.365, 6.745, 9.527], [9.751, 7.747, 15.285], [6.15, 9.936, 8.045], [1.002, 10.329, 7.893], [6.265, 5.084, 11.922], [3.392, 6.002, 7.275], [3.493, 7.612, 7.552], [7.869, 5.097, 12.055], [0.441, 7.893, 5.599], [5.853, 1.203, 6.083], [0.282, 7.858, 7.24], [1.754, 5.787, 7.342], [6.083, 5.442, 6.541], [7.882, 7.251, 9.753], [5.117, 0.259, 10.318], [0.398, 6.431, 8.051], [9.341, 2.633, 6.022], [5.937, 5.361, 10.356], [3.781, 3.232, 10.31], [2.081, 8.043, 5.327], [0.166, 2.857, 6.924], [4.703, 9.292, 5.917], [2.932, 4.361, 9.552], [6.062, 10.117, 6.429], [10.09, 9.16, 5.017], [2.95, 3.706, 12.596], [6.029, 2.026, 8.544], [2.371, 3.822, 14.088], [9.2, 10.286, 5.793], [1.002, 9.287, 9.119], [1.448, 3.786, 9.148], [1.149, 9.586, 10.691], [9.614, 5.577, 7.455], [10.25, 10.421, 10.962], [4.187, 2.982, 11.87], [9.808, 2.202, 9.44], [6.267, 6.156, 7.984], [0.769, 3.724, 14.073], [4.55, 5.86, 6.074], [0.33, 5.744, 12.1], [10.116, 6.56, 5.087], [7.469, 5.895, 5.767], [5.995, 3.833, 6.544], [8.076, 2.392, 7.002], [6.259, 0.568, 9.253], [4.146, 1.445, 12.337], [9.087, 5.544, 5.878], [9.188, 1.154, 10.57], [3.85, 4.76, 8.245], [1.332, 8.085, 11.365], [5.356, 7.824, 10.138], [3.616, 8.024, 15.187], [1.179, 6.496, 10.978], [6.465, 2.39, 7.027], [8.901, 2.003, 11.865], [0.255, 6.486, 9.626], [7.838, 5.192, 15.424], [6.439, 4.398, 18.851], [8.254, 0.523, 18.283], [4.661, 0.249, 20.675], [8.153, 1.51, 22.254], [4.979, 7.287, 17.25], [1.259, 5.821, 18.54], [2.854, 3.332, 17.05], [6.399, 2.662, 22.683], [5.754, 1.42, 15.646], [7.872, 8.578, 15.208], [9.899, 4.096, 21.152], [9.848, 1.608, 18.835], [4.66, 5.498, 20.67], [9.906, 0.22, 22.628], [1.15, 0.254, 20.671], [4.655, 6.758, 22.251], [4.217, 2.183, 17.877], [6.316, 9.053, 16.356], [9.909, 7.911, 22.681], [8.156, 8.226, 20.868], [4.658, 8.225, 20.863], [6.317, 9.421, 18.854], [6.62, 4.159, 15.353], [4.654, 1.51, 22.254], [3.023, 2.799, 15.143], [4.715, 5.69, 18.585], [8.269, 2.247, 16.953], [6.18, 2.779, 16.858], [1.22, 9.572, 17.062], [1.151, 1.511, 22.253], [2.89, 9.884, 19.073], [1.15, 2.978, 20.862], [1.152, 6.761, 22.248], [4.009, 10.079, 16.835], [1.25, 7.067, 16.809], [9.98, 3.134, 17.498], [6.41, 0.22, 22.626], [4.653, 2.972, 20.859], [2.903, 5.469, 22.613], [9.906, 9.348, 21.155], [8.149, 5.504, 20.671], [2.902, 4.091, 21.149], [8.151, 2.977, 20.864], [1.145, 5.502, 20.668], [6.491, 1.423, 18.502], [2.851, 4.382, 18.965], [6.39, 6.917, 19.056], [10.085, 8.34, 17.243], [4.478, 4.66, 16.82], [2.903, 7.908, 22.679], [1.015, 4.525, 16.898], [4.72, 0.37, 18.503], [9.878, 4.347, 19.047], [6.404, 5.469, 22.627], [7.971, 7.634, 17.473], [6.403, 7.91, 22.685], [2.98, 8.349, 17.021], [6.409, 9.344, 21.157], [8.161, 0.253, 20.673], [1.07, 0.349, 18.586], [8.151, 5.885, 18.664], [6.402, 4.095, 21.154], [8.582, 4.977, 16.898], [9.901, 2.662, 22.681], [2.903, 0.219, 22.622], [8.155, 6.758, 22.255], [2.902, 2.66, 22.679], [7.113, 6.632, 15.176], [9.911, 9.602, 18.986], [1.156, 8.228, 20.857], [9.9, 5.47, 22.623], [2.906, 9.344, 21.154], [2.952, 6.949, 18.658], [0.565, 5.94, 14.963], [8.834, 6.324, 10.944], [10.017, 6.877, 18.727], [6.882, 9.239, 13.724], [8.129, 8.963, 9.29], [4.792, 6.165, 14.97], [2.703, 5.36, 14.575], [9.107, 4.96, 14.479], [8.818, 9.944, 16.633], [9.572, 3.887, 12.645], [4.276, 6.805, 11.21], [5.011, 10.055, 14.756], [5.953, 8.392, 12.134], [4.398, 9.405, 12.59], [1.327, 2.019, 17.477]]}, "notes_on_the_results": {"known_limit": "Where our DFT code holds a lanthanide's 4f shell in the core, it uses pslibrary's PAW files with an added f projector. That projector was set by agreement with VASP, so a repeat in VASP isn't wholly independent. "}, "run_times": ["melt and quench of 2 cells with the learned potential PET-MAD, 64 runs (160 atoms): 2,082 to 7,195 s each on 4 vCPUs (AMD EPYC, Intel Xeon).", "r²SCAN relaxation in our DFT code, 128 runs (160 atoms): 103 to 866 s each on 16 vCPUs (AMD EPYC, Intel Xeon).", "HSE06 single point in our DFT code, 4 runs (160 atoms): 633 to 886 s each on 16 vCPUs (AMD EPYC, Intel Xeon)."]}